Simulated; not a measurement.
{"formula": "KBa3NpS6", "space_group": "R-3c", "property": "relaxed structure and formation energy", "method": {"name": "r²SCAN+rVV10", "program": "dft", "known_error": "On compounds of Pa to Cm in our tests, with or without rVV10, it missed over 50 measured formation enthalpies by 0.07 to 0.08 eV per atom and 147 volumes by 2.2% on average."}, "notes": ["A learned potential took the relaxation's first steps, and DFT finished it. No distortion of lower symmetry was looked for, except any that an order of spins or orbitals brings, so the crystal may be unstable against one.", "The values with spin–orbit coupling rest on a further run, with no atom moved and the spins started along c. All the others leave it out. With Pa to Cm we haven't tested the coupling's effect on the formation energy against measurement, and it can differ much between functionals and between programs.", "The hull is built from a list of measured and predicted phases of these elements, in the same method. Most of those were relaxed by a learned potential and then loosely by DFT, which in a few left the potential's cell as it was.", "In our tests the cohesive energies of Th to Cm missed by up to 1 eV per atom.", "The formation energy is relative to bcc K, bcc Ba, α-Np and orthorhombic S₈.", "Our list of phases has no other structure of this formula, so none was compared.", "A partly filled 5f shell has several states in r²SCAN, and a calculation can end in one that is up to 0.1 eV per atom above the lowest, with another gap and another ranking of the magnetic orders.", "The moments on neptunium are the spins alone, without the orbital moment, which opposes the spin and is usually as large or larger. The real moments on neptunium, and their order, may be quite different, or they may vanish.", "Neptunium has no stable isotope, so this crystal is radioactive.", "With spin–orbit coupling a gap in r²SCAN+rVV10 is usually too narrow, so it needn't be nearer the real one than the gap without.", "r²SCAN+rVV10 can choose the wrong magnetic order, or give one to a crystal that really has none."], "structure": {"cell": {"a": 12.06, "c": 15.102}, "sites": [["K", "6a", 0, 0, 0.25], ["Ba", "18e", 0.3682, 0, 0.25], ["Np", "6b", 0, 0, 0], ["S", "36f", 0.026, 0.1895, 0.4001]], "relaxed_in": "r²SCAN+rVV10", "before_relaxation": {"source": "a guess, made by putting other elements into another crystal's structure, and relaxing or resizing it with learned potentials", "space_group": "R-3c", "cell": {"a": 12.133, "c": 15.129}, "sites": [["K", "6a", 0, 0, 0.25], ["Ba", "18e", 0.3678, 0, 0.25], ["Np", "6b", 0, 0, 0], ["S", "36f", 0.0271, 0.1893, 0.4011]]}}, "values": {"formation_energy_eV_per_atom": -2.098, "energy_above_hull_meV_per_atom": 1, "cohesive_energy_eV_per_atom": 4.91, "band_gap_eV": 0.84, "gap_is_direct": false, "least_direct_gap_eV": 0.97, "density_g_per_cm3": 4.61, "volume_Å3_per_atom": 28.82, "magnetic_order": "antiferromagnetic", "kind_of_order_is_decided_in_this_method": true, "net_moment_μB_per_formula_unit": 0.0, "formation_energy_with_spin_orbit_eV_per_atom": -2.104, "band_gap_with_spin_orbit_eV": 0.55, "dimensions_of_bonding": 3, "is_polar": false, "nearest_neighbours_Å": {"Np–S": 2.62, "K–S": 3.12, "Ba–S": 3.24}, "neighbours": {"K": "6 S at 3.12 Å [distorted KS₆ trigonal prism]", "Ba": "8 S at 3.24 to 3.40 Å", "Np": "6 S at 2.62 Å [NpS₆ octahedron]", "S": "1 Np at 2.62 Å, 1 K at 3.12 Å and 4 Ba at 3.24 to 3.40 Å"}, "shortest_distances_of_other_pairs_Å": {"K–Np": 3.78}, "lowest_mixture_of_other_formulas": [{"formula": "Ba4NpS6", "space_group": "R-3c", "share_of_atoms": 0.5, "formation_energy_eV_per_atom": -2.325, "structure_is_by_analogy": true}, {"formula": "K2NpS3", "space_group": "C2/m", "share_of_atoms": 0.273, "formation_energy_eV_per_atom": -1.769, "structure_is_from": "Alexandria"}, {"formula": "BaS", "space_group": "Fm-3m", "share_of_atoms": 0.136, "formation_energy_eV_per_atom": -2.448, "structure_is_from": "the Materials Project"}, {"formula": "BaS3", "space_group": "P-42_1m", "share_of_atoms": 0.091, "formation_energy_eV_per_atom": -1.321, "structure_is_from": "the Materials Project"}], "energy_above_that_mixture_meV_per_atom": 1}, "notes_on_the_results": {"notes": ["Through its 8 S, Ba shares faces with 4 Ba and 2 Np, edges with 4 Ba, and corners with 4 Ba and 2 Np. Through its 6 S, Np shares faces with 6 Ba, and corners with 6 Ba. That count leaves out K.", "The relaxed crystal is itself among the listed phases, one built by analogy with a form of Ba₃AgUS₆.", "The band gap is indirect, from Γ to the zone-boundary point k = (0, 0, 1.5). The least direct gap lies at a point near k = (0.03, 0.09, 1.06). r²SCAN puts the filled 5f levels of neptunium too high and the empty ones too low, so the real gap may be much wider than r²SCAN's. Here k is in the reciprocal axes of the conventional cell.", "A run with spin–orbit coupling can settle in several states, so it was started both afresh and from the saved density of a run without the coupling. The start from the density gives the values with the coupling, since it ended 195 meV per Np atom below the fresh start, which had a gap of 0.12 eV. These starts can't rule out a still lower state. Each run that read the density was on the DFT code, and its time includes a repeat of the run that saved it."]}, "run_times": {"relaxation_and_ground_state": ["The learned potential PET-OMat, first guess at the structure, which DFT may not use (22 atoms): 9 s on 4 vCPUs (AMD EPYC).", "r²SCAN+rVV10 single point, 9 runs (spin-polarised): from 26 s (22 atoms, 32 k-points, light settings) to 2.4 min (44 atoms, 16 k-points, light settings) on 16 vCPUs, summing to 12 min.", "r²SCAN+rVV10 single point (22 atoms, 32 k-points, light settings): 32 s on 4 vCPUs (Intel Xeon).", "r²SCAN+rVV10 relaxation (22 atoms, 32 k-points, spin-polarised, 5 steps): 1.8 min on 16 vCPUs (Intel Xeon).", "r²SCAN+rVV10 single point with band energies, 4 runs (22 atoms, spin-polarised): from 27 s (3×3×3 k-mesh, bands at 11 k-points) to 99 s (54 k-points, bands at 19 k-points) on 16 vCPUs, summing to 4.8 min.", "r²SCAN+rVV10+SOC single point with band energies, 4 runs (22 atoms, 3×3×3 k-mesh): from 7.3 min (bands at 11 k-points) to 30 min (with a search for the band edges over many further k-points) on 16 vCPUs (Intel Xeon), summing to 61 min.", "Together these used 21 vCPU-hours."]}}